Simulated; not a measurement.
{"formula": "Cr4SnGeC2", "space_group": "P-6m2", "property": "magnetic ground state among collinear orders", "method": {"name": "r²SCAN", "program": "dft", "known_error": "On metals of V to Ni other than oxides and halides in our tests, it told rightly whether a magnet has a net moment or is an antiferromagnet in 82 of 96, made strong magnets' net moments 14% too large on average, and gave moments to 13 of 22 that have no magnetic order. Its competing phases and elements may have used any of our builds. Put on one zero, their energies agreed within 0.13 meV per atom in nine of ten, but about one magnetic run in fifty ended in another state."}, "notes": ["The moments are spins alone, and a site's is that within a sphere whose radius is about 0.4 of its atom's shortest bond.", "A label such as Cr1 counts that element's sites, in the structure's order.", "The values with spin–orbit coupling rest on a further run, with no atom moved and the spins started along c. All the others leave it out.", "r²SCAN puts the magnetic metals Cr, Fe and Co too low in energy beside many of their compounds, so one that has been made can seem unstable, most of all where that element is among its competing phases. r²SCAN puts grey tin, the reference for Sn, about 0.1 eV per atom too far below white tin, the metal (against the real difference in Mehl et al., arXiv:2010.07168). So a metal's formation energy can be about 0.1 eV too high for each Sn atom, as our fit to measured intermetallics also finds, with a wide scatter. That changes its energy above the hull only where elemental Sn is a competing phase.", "Plain r²SCAN's moments in the antiferromagnetic metals that we tested were about right where the measured ones are large, but 1 to 2 μB too high where those are about 2 μB or less. Plain r²SCAN also gives moments, small or large, to many metals that have no magnetic order."], "caution": "Some of these results are doubtful; see the notes after them.", "structure": {"cell": {"a": 3.079, "c": 12.501}, "sites": [["Cr", "2g", 0, 0, 0.3424], ["Cr", "2h", "1/3", "2/3", 0.1826], ["Sn", "1a", 0, 0, 0], ["Ge", "1d", "1/3", "2/3", 0.5], ["C", "2i", "2/3", "1/3", 0.262]], "relaxed_in": "r²SCAN", "starting_structure": "a calculated one from the Open Quantum Materials Database"}, "values": {"magnetic_order": "antiferromagnetic", "kind_of_order_is_decided_in_this_method": true, "net_moment_μB_per_formula_unit": 0.0, "site_moments_μB": {"Cr1": [1.96, -1.96], "Cr2": [2.15, -2.15], "Ge": [0.09, -0.09]}, "with_spin_orbit": {"sizes_of_spin_moments_μB": {"Cr": {"from": 1.93, "to": 2.16}}}, "without_it_on_the_same_k_points": {"sizes_of_spin_moments_μB": {"Cr": {"from": 1.93, "to": 2.16}}}, "list_of_orders": [{"order": "the ground state's order (spins opposed in all of the Cr1–Cr2 pairs at 2.67 Å, none of the Cr1–Cr1 pairs at 3.94 Å and all of the Cr2–Cr2 pairs at 4.57 Å)", "energy_meV_per_magnetic_atom": -125}, {"order": "spins opposed in all of the Cr1–Cr2 pairs at 2.67 Å, none of the Cr1–Cr1 pairs at 3.94 Å and none of the Cr2–Cr2 pairs at 4.57 Å", "energy_meV_per_magnetic_atom": -117}, {"order": "spins opposed in all of the Cr1–Cr2 pairs at 2.67 Å, all of the Cr1–Cr1 pairs at 3.94 Å and all of the Cr2–Cr2 pairs at 4.57 Å", "energy_meV_per_magnetic_atom": -107}, {"order": "parallel spins", "energy_meV_per_magnetic_atom": 0}]}, "ground_state": {"method": "r²SCAN", "program": "dft", "energy_above_hull_meV_per_atom": 22}, "notes_on_the_results": {"notes": ["By their coarse meshes of k-points, the list's energies can be several meV off.", "Spins are opposed in all of the Cr1–Cr2 pairs at 2.67 Å and in none of the Cr1–Cr1 pairs at 3.08 Å.", "This is the lowest state found from 32 collinear starts. The list's distances and energies, per Cr, are from rougher runs with fewer k-points, on one structure close to the final one. With the two compared states relaxed and with the full k-points, this state lies 91 meV per Cr below parallel spins. The list leaves out further states, from +8.9 up."]}}